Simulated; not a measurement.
{"formula": "K2Hg3Ge2Se8", "space_group": "Aea2", "property": "electric field gradients and quadrupole couplings", "method": {"name": "r²SCAN+rVV10", "program": "dft", "known_error": "These runs use's own PAW data, which differ from the ground state's."}, "notes": ["The gradients are for atoms at rest. Vzz is the tensor's principal value of largest size. A coupling is the size of eQVzz/h, for the isotope's tabulated quadrupole moment Q (Stone, IAEA, INDC(NDS)-0833, 2021). A site's number counts its element's sites in the structure's order.", "Spin–orbit coupling is left out, which can move the gradients at and beside Hg. In our tests it moved some heavy elements' by next to nothing, and Bi's in Bi₂Se₃ by over half.", "The remaining notes are on the crystal's structure and ground state.", "Without spin–orbit coupling, a narrow gap in r²SCAN+rVV10 of a compound of Sb, Te, Hg or Tl can be too wide as well as too narrow."], "caution": "Some of these results are doubtful; see the notes after them.", "structure": {"cell": {"a": 19.97, "b": 10.138, "c": 8.491}, "sites": [["K", "8b", 0.1206, 0.2109, 0], ["Hg", "4a", 0, 0, 0.3523], ["Hg", "8b", 0.2422, 0.4573, 0.1847], ["Ge", "8b", 0.1314, 0.2156, 0.501], ["Se", "8b", 0.0316, 0.2372, 0.3483], ["Se", "8b", 0.119, 0.0218, 0.6549], ["Se", "8b", 0.1321, 0.4112, 0.6538], ["Se", "8b", 0.2274, 0.2089, 0.3489]], "relaxed_in": "r²SCAN+rVV10", "starting_structure": "a measured one from the Crystallography Open Database"}, "values": {"sites": {"K": {"Vzz_1e21_V_per_m2": -0.48, "asymmetry": 0.57, "isotope": "39K", "quadrupole_coupling_size_MHz": 0.695, "highest_NQR_line_MHz": 0.366}, "Hg1": {"Vzz_1e21_V_per_m2": -61.2, "asymmetry": 0.06, "Vzz_axis": "towards a neighbouring Se", "isotope": "201Hg", "quadrupole_coupling_size_MHz": 573, "highest_NQR_line_MHz": 287}, "Hg2": {"Vzz_1e21_V_per_m2": -41.3, "asymmetry": 0.54, "Vzz_axis": "towards a neighbouring Se", "isotope": "201Hg", "quadrupole_coupling_size_MHz": 387, "highest_NQR_line_MHz": 203}, "Ge": {"Vzz_1e21_V_per_m2": 3.19, "asymmetry": 0.96, "isotope": "73Ge", "quadrupole_coupling_size_MHz": 15.1, "highest_NQR_line_MHz": 2.32}, "Se1": {"Vzz_1e21_V_per_m2": -37.8, "asymmetry": 0.41}, "Se2": {"Vzz_1e21_V_per_m2": -36.0, "asymmetry": 0.54}, "Se3": {"Vzz_1e21_V_per_m2": -35.6, "asymmetry": 0.57}, "Se4": {"Vzz_1e21_V_per_m2": 32.6, "asymmetry": 0.55}}}, "ground_state": {"method": "r²SCAN+rVV10", "program": "dft", "energy_above_hull_meV_per_atom": 0, "magnetic_order": "none"}, "notes_on_the_results": {"notes": ["We haven't compared a gradient at Hg1 and Hg2 with measurement, so the known error doesn't cover it.", "Where the asymmetry is near 1, Vzz's sign and axis say little."]}, "run_times": {"this_property": ["r²SCAN+rVV10 single point with electric field gradients (30 atoms, 48 k-points): 2.2 min on 4 vCPUs (Intel Xeon)."]}}